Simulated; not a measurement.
{"property": "core-level binding energies and their shifts (XPS)", "surface": "hydroxylated monoclinic HfO₂(-111), with 2.3 terminal OH and 2.3 bridging OH per nm²", "species": "WCl6 (tungsten hexachloride), adsorbed whole. Its W is bonded to 1 O of the surface; 3 of its Cl are each bonded to 1 Hf of the surface. It accepts 1 hydrogen bond. Within the slab 2 Hf–O bonds opened and 1 Hf–O bond formed.", "series": ["Core levels after adsorption of compounds of W on hydroxylated monoclinic HfO₂(-111), with 2.3 terminal OH and 2.3 bridging OH per nm², changing the ligands", "Core levels after adsorption of WCl6 on hydroxylated crystalline oxides, changing the oxide", "Core levels after adsorption of WCl6 on the metals, nitrides and oxides that meet in selective deposition, changing the surface", "Core levels after adsorption of WCl6 on monoclinic HfO₂(-111), changing how the surface is ended"], "slab": "The slab was cut from the bulk crystal, with 3 trilayers, of which the lowest is held. Water was split on it, at places that were sought with the learned potential PET-MAD and ranked in r²SCAN+rVV10. Its back has the same ending, which is held too. Here its cell has 12 H, 78 O, 36 Hf, W and 6 Cl in all, on 1.31 nm², which makes 0.76 of the added species per nm². A terminal OH can lean over to bridge two Hf at almost no change of energy, so an adsorbate can move it. On the like face of ZrO₂ every OH is bridging.", "definition": "A binding energy is the energy that takes one electron out of that atom's core shell, with the other electrons relaxed and the nuclei held, as in the main line of an X-ray photoelectron spectrum (XPS). It counts from the clean face's vacuum level, with the substrate's own lines held where they are on the clean face, as spectra are aligned in practice. A measured spectrum counts from the sample's Fermi level, and so lies several eV lower, so it's the distances between the lines here, the substrate's included, that compare with one. A shift is this line less the other, so that a positive one is a higher binding energy. Its initial-state part is the change in the depth of the shell's Kohn–Sham level without a hole, and its final-state part is the rest, which is negative where the hole is better screened. Satellites, multiplets and vibrations are left out.", "method": "Plane-wave PAW DFT in VASP 6.6.1, in r²SCAN, HSE06 and PBEsol, all on that one structure, with a cutoff of 450 eV, real-space projectors, Gaussian smearing of 0.05 eV, the Γ point, and the Coulomb kernel cut off across the vacuum. The PAW files are H, O, Hf_sv_GW, W_sv_GW and Cl_GW. Each energy is the difference of two self-consistent total energies, with and without the hole (ΔSCF). The hole is spherical and has no spin, and the rest of the core is frozen. The runs have no spin. The electron leaves the slab. Our own classical correction turns the thin slab, with a hole in every cell, into a thick solid with one hole. It treats the hole as a charge in a layered dielectric (after Komsa and Pasquarello, Phys. Rev. Lett. 110, 095505, 2013), whose permittivity is the slab's own answer to a field in r²SCAN. With a hole the bands' fillings are held, with few or no empty bands, so VASP's warnings of too few bands and of their order are expected. The energy is minimised until a step gains under 3 meV, or for at most 16 steps (twice, if those still gain over 30), in PBEsol from the ground state's orbitals, and then in each other functional from the last one's. That aims at the state which grows out of the ground state, though where the hole pulls an empty level down, electrons can drift into it. Charges are Bader's, from critic2, and count the hole's own. They're only a rough guide to a shift, since a hole makes its atom's basin swell, and the border between two atoms of one element moves easily. So a species' gain of Bader electrons overstates what the hole draws from the slab, most of all where its atom is bonded to the surface. A bond here is a distance within about 0.4 Å of the sum of two covalent radii.", "scale": "The calculation gives only differences, so each functional is made to match one measured line of each element, which no shift depends on: W 4f7/2 at 31.4 eV from the Fermi level in tungsten (as given by the X-Ray Data Booklet), with HSE06 made to match r²SCAN on a smaller cell of it; Cl 2p3/2 at 207.39 eV in HCl gas (as given by Beach, 1985); Hf 4f7/2 at 14.2 eV from the Fermi level in hafnium (as given by the X-Ray Data Booklet), with HSE06 made to match r²SCAN on HfCl4 gas instead; O 1s at 539.9 eV in H2O gas (as given by Ozaki et al., 2016). ", "known_errors": "Our lab check was on OH, water and small molecules on oxides, half of them on TiO₂. r²SCAN missed 14 measured shifts between two lines of one element in one sample by 0.30 eV on average, or 11% of their mean size (HSE06 by 0.31 eV and PBEsol by 0.29 eV), and by 1.1 at most, and had the right sign in 14 of the 14 of 0.2 eV or more. It missed 4 distances between lines of unlike elements by 0.34 eV on average, or 0.16% (HSE06 by 0.26 eV and PBEsol by 0.53 eV), and by 0.5 at most. That met our own marks. It had no case like this one, with such a species on this sort of substrate, so these values' errors may be larger. A transition metal's own line in a compound is less sure: r²SCAN missed 6 measured shifts of Ti, Cr, Fe and Co between gases by 0.45 eV on average, or 18% (HSE06 by 0.30 eV). The scale of W and Hf is set in a metallic crystal, and carries over to other materials less well. On such scales r²SCAN's binding energies of gases were off from measurements by -0.1 to +0.1 eV for Sn, -1.2 to -0.3 eV for Ti, -1.1 to -0.3 eV for Cr, +0.3 to +0.4 eV for Fe and +0.2 to +0.9 eV for Co (at most 0.3%), and no other element was tested. A distance between such a line and another element's has that error too, and shifts between like compounds should be surer. On the molecules by which we chose the PAW files, r²SCAN's shifts differed on average from those of all-electron PySCF, whose whole core relaxes, by 0.07 eV for W (1%; 4 molecules; 0.03 eV in the final-state part alone), 0.09 eV for Cl (3%; 7 molecules; 0.03 eV in the final-state part alone), 0.04 eV for Hf (2%; 3 molecules; 0.25 eV in the final-state part alone) and 0.03 eV for O (2%; 8 molecules; 0.05 eV in the final-state part alone). In tests on a few insulators and semiconductors, a line moved by 0.03 eV on average and 0.16 at most with the holes twice as far apart, at the same coverage (21 holes, in PBEsol); by 0.03 eV on average and 0.10 at most with a thicker slab (9 holes, in PBEsol); by 0.01 eV on average and 0.08 at most with a finer k-mesh (15 holes, in PBEsol); by 0.03 eV on average and 0.13 at most with a cutoff of 600 eV and exact projectors (9 holes, in r²SCAN). Between our thin slabs of one compound, the distance of the substrate's own lines from each other varies by up to about 0.4 eV (0.7 in SrTiO₃). No shift of a surface species from a free molecule was checked against measurements, and such a one also has the error of the face's vacuum level. The lines are for this coverage, and include the field of the species in the other cells. In three PBEsol tests outside metals, a quarter of the coverage moved a line by 0.14 to 0.37 eV, or 14 to 27% of the species' change to the vacuum level. A line also depends on its structure: bonds 0.02 Å shorter moved one molecule's Hf 4f by 0.22 eV.", "not_calculated": "The lines of 1 further sort of atom in or beside the species.", "substrate": {"about": "Its own lines are of a hole on one atom near the clean slab's middle, which is only 5 Å under its outermost atoms, moved by their initial-state shifts to the mean of that element's atoms there.", "binding_energy_eV": {"Hf 4f7/2": {"r²SCAN": 21.33, "HSE06": 21.31, "PBEsol": 20.97}, "O 1s": {"r²SCAN": 535.2, "HSE06": 535.2, "PBEsol": 535.35}}, "standard_deviation_of_those_atoms'_levels_in_r²SCAN_eV": {"Hf": 0.05, "O": 0.21}, "electronic_permittivity_in_the_slab's_middle_in_r²SCAN": 4.5, "change_of_the_vacuum_level_from_the_clean_face's_in_r²SCAN_eV": 0.51}, "lines": [{"line": "W 4f7/2", "atom": "W1", "which_is": "W in WCl6, bonded to 6 Cl, and to O of the surface", "atoms_like_it_with_itself": 1, "bond_lengths_ang": {"Cl": [2.29, 2.34, 2.34, 2.41, 2.54, 2.58], "surface O": [1.85]}, "height_over_the_clean_face's_outermost_heavy_atom_ang": 1.2, "doubt": "Its energy was slow to settle, probably as electrons drifted into a level that the hole pulls down. So every functional's value may include some or all of that transfer, and a measured line may be split, or lie higher. ", "binding_energy_eV": {"r²SCAN": 41.06, "HSE06": 41.44, "PBEsol": 40.54}, "shifts": [{"from": "free WCl6's W bonded to 6 Cl", "eV": {"r²SCAN": -2.11, "HSE06": -2.1, "PBEsol": -2.09}, "initial-state_part_in_r²SCAN_eV": -0.71, "final-state_part_in_r²SCAN_eV": -1.4}], "in_r²SCAN": {"bader_charge_without_and_with_the_hole_e": [2.52, 2.14], "species'_gain_of_bader_electrons_with_the_hole": 0.45, "correction_for_the_hole's_images_already_included_eV": 2.66}}, {"line": "Cl 2p3/2", "atom": "Cl2", "which_is": "Cl in WCl6, bonded to W, and to Hf of the surface", "atoms_like_it_with_itself": 3, "bond_lengths_ang": {"W": [2.41], "surface Hf": [2.79]}, "height_over_the_clean_face's_outermost_heavy_atom_ang": 0.8, "binding_energy_eV": {"r²SCAN": 203.92, "HSE06": 204.0, "PBEsol": 203.93}, "shifts": [{"from": "free WCl6's Cl bonded to W", "eV": {"r²SCAN": -1.77, "HSE06": -1.73, "PBEsol": -1.75}, "initial-state_part_in_r²SCAN_eV": -0.76, "final-state_part_in_r²SCAN_eV": -1.01}], "in_r²SCAN": {"bader_charge_without_and_with_the_hole_e": [-0.48, 0.06], "species'_gain_of_bader_electrons_with_the_hole": 0.2, "correction_for_the_hole's_images_already_included_eV": 2.66}}, {"line": "Cl 2p3/2", "atom": "Cl3", "which_is": "Cl in WCl6, bonded to W", "atoms_like_it_with_itself": 1, "bond_lengths_ang": {"W": [2.34]}, "height_over_the_clean_face's_outermost_heavy_atom_ang": 3.2, "doubt": "Its energy was slow to settle, probably as electrons drifted into a level that the hole pulls down. So every functional's value may include some or all of that transfer, and a measured line may be split, or lie higher. ", "binding_energy_eV": {"r²SCAN": 203.62, "HSE06": 203.72, "PBEsol": 203.65}, "shifts": [{"from": "free WCl6's Cl bonded to W", "eV": {"r²SCAN": -2.07, "HSE06": -2.01, "PBEsol": -2.04}, "initial-state_part_in_r²SCAN_eV": -1.12, "final-state_part_in_r²SCAN_eV": -0.95}], "in_r²SCAN": {"bader_charge_without_and_with_the_hole_e": [-0.46, 0.1], "species'_gain_of_bader_electrons_with_the_hole": 0.29, "correction_for_the_hole's_images_already_included_eV": 2.84}}, {"line": "Cl 2p3/2", "atom": "Cl4", "which_is": "Cl in WCl6, bonded to W", "atoms_like_it_with_itself": 2, "bond_lengths_ang": {"W": [2.34]}, "hydrogen_bonds": ["accepted from O, 2.32 Å from the H"], "height_over_the_clean_face's_outermost_heavy_atom_ang": 1.8, "doubt": "Its energy was slow to settle, probably as electrons drifted into a level that the hole pulls down. So every functional's value may include some or all of that transfer, and a measured line may be split, or lie higher. ", "binding_energy_eV": {"r²SCAN": 204.14, "HSE06": 204.23, "PBEsol": 204.13}, "shifts": [{"from": "free WCl6's Cl bonded to W", "eV": {"r²SCAN": -1.55, "HSE06": -1.5, "PBEsol": -1.55}, "initial-state_part_in_r²SCAN_eV": -0.59, "final-state_part_in_r²SCAN_eV": -0.96}], "in_r²SCAN": {"bader_charge_without_and_with_the_hole_e": [-0.45, 0.09], "species'_gain_of_bader_electrons_with_the_hole": 0.24, "correction_for_the_hole's_images_already_included_eV": 2.74}}, {"line": "Hf 4f7/2", "atom": "Hf5", "which_is": "surface Hf bonded to 6 O, and to Cl of the species", "atoms_like_it_with_itself": 2, "bond_lengths_ang": {"O": [2.01, 2.03, 2.07, 2.08, 2.24, 2.3], "species Cl": [2.79]}, "height_over_the_clean_face's_outermost_heavy_atom_ang": -1.9, "binding_energy_eV": {"r²SCAN": 21.44, "HSE06": 21.43, "PBEsol": 21.06}, "shifts": [{"from": "the substrate's own line", "eV": {"r²SCAN": 0.11, "HSE06": 0.12, "PBEsol": 0.09}, "initial-state_part_in_r²SCAN_eV": 0.12, "final-state_part_in_r²SCAN_eV": -0.01}], "in_r²SCAN": {"bader_charge_without_and_with_the_hole_e": [2.61, 2.75], "range_of_the_like_atoms'_initial-state_shifts_from_this_one_eV": [0.0, 0.32], "correction_for_the_hole's_images_already_included_eV": 2.42}}, {"line": "O 1s", "atom": "O6", "which_is": "surface O bonded to 2 Hf, and to W of the species", "atoms_like_it_with_itself": 1, "bond_lengths_ang": {"Hf": [2.3, 2.65], "species W": [1.85]}, "height_over_the_clean_face's_outermost_heavy_atom_ang": -0.6, "binding_energy_eV": {"r²SCAN": 536.52, "HSE06": 536.56, "PBEsol": 536.55}, "shifts": [{"from": "the substrate's own line", "eV": {"r²SCAN": 1.32, "HSE06": 1.37, "PBEsol": 1.21}, "initial-state_part_in_r²SCAN_eV": 1.79, "final-state_part_in_r²SCAN_eV": -0.47}], "in_r²SCAN": {"bader_charge_without_and_with_the_hole_e": [-1.13, -0.75], "correction_for_the_hole's_images_already_included_eV": 2.62}}, {"line": "Hf 4f7/2", "atom": "Hf7", "which_is": "surface Hf bonded to 5 O, and to Cl of the species", "atoms_like_it_with_itself": 1, "bond_lengths_ang": {"O": [1.93, 2.05, 2.1, 2.12, 2.17], "species Cl": [2.6]}, "height_over_the_clean_face's_outermost_heavy_atom_ang": -1.6, "binding_energy_eV": {"r²SCAN": 21.5, "HSE06": 21.51, "PBEsol": 21.12}, "shifts": [{"from": "the substrate's own line", "eV": {"r²SCAN": 0.17, "HSE06": 0.2, "PBEsol": 0.15}, "initial-state_part_in_r²SCAN_eV": 0.12, "final-state_part_in_r²SCAN_eV": 0.05}], "in_r²SCAN": {"bader_charge_without_and_with_the_hole_e": [2.59, 2.72], "correction_for_the_hole's_images_already_included_eV": 2.43}}, {"line": "Hf 4f7/2", "atom": "Hf8", "which_is": "surface Hf bonded to 7 O", "atoms_like_it_with_itself": 1, "bond_lengths_ang": {"O": "1.97 to 2.23"}, "height_over_the_clean_face's_outermost_heavy_atom_ang": -1.5, "binding_energy_eV": {"r²SCAN": 21.05, "HSE06": 21.02, "PBEsol": 20.71}, "shifts": [{"from": "the substrate's own line", "eV": {"r²SCAN": -0.28, "HSE06": -0.29, "PBEsol": -0.26}, "initial-state_part_in_r²SCAN_eV": -0.48, "final-state_part_in_r²SCAN_eV": 0.2}], "in_r²SCAN": {"bader_charge_without_and_with_the_hole_e": [2.67, 2.84], "correction_for_the_hole's_images_already_included_eV": 2.43}}], "agreement_of_the_functionals": {"shifts_whose_sign_they_agree_on": 7, "shifts_whose_sign_they_disagree_on": 0, "other_shifts_within_0.1_eV_of_zero_in_one_or_more": 1, "their_mean_span": "0.05 eV, or 5% of the shifts' mean size"}, "clean_face's_top_atoms'_binding_energies_in_r²SCAN_eV": ["O bonded to H and Hf, 0.0 Å deep: 535.96", "Hf bonded to 7 O, 1.9 Å deep: 21.28", "Hf bonded to 7 O, 2.2 Å deep: 21.59", "O bonded to H and 2 Hf, 0.6 Å deep: 536.22", "O bonded to 3 Hf, 1.3 Å deep: 534.75", "O bonded to 3 Hf, 1.2 Å deep: 535.15", "Hf bonded to 6 O, 1.9 Å deep: 21.52", "O bonded to 4 Hf, 2.8 Å deep: 535.51", "O bonded to 3 Hf, 2.0 Å deep: 534.75", "O bonded to 3 Hf, 1.7 Å deep: 535.11", "O bonded to 3 Hf, 3.2 Å deep: 535.19"], "structure": {"about": "In Å, with z along the outward normal. The atoms with lines are numbered, and the rest of the species and the slab's nearest atoms follow.", "cell_ang": [[11.87, 0.0, 0.0], [-4.945, 11.033, 0.0], [0.0, 0.0, 24.0]], "atoms": ["W1 0.00 0.00 0.00", "Cl2 1.33 -1.98 -0.40", "Cl3 -0.82 0.89 2.00", "Cl4 -1.41 -1.78 0.60", "Hf5 0.65 -1.75 -3.09", "O6 0.05 0.09 -1.85", "Hf7 1.17 2.54 -2.85", "Hf8 -5.24 -1.27 -2.70", "Cl 2.03 0.50 0.93", "Cl 0.21 2.49 -0.44", "Cl -2.36 0.81 -0.68", "O 2.37 3.98 -3.33", "O -5.76 -1.30 -0.79", "O 0.65 -1.83 -5.11", "O 1.72 -3.47 -3.26", "O 1.96 1.32 -4.31", "O 2.60 -1.06 -3.00", "O -0.65 -3.24 -2.44", "O 2.82 1.62 -1.91", "O -3.95 0.33 -3.17", "O -0.66 2.29 -3.90", "O -6.96 -1.24 -4.02", "O 0.05 4.36 -2.51", "O -6.10 -3.27 -2.72", "O -3.36 -2.09 -1.94", "O -4.14 -2.23 -4.34", "O -6.30 0.68 -2.46", "O -1.34 -1.04 -3.81", "H -3.04 -1.95 -1.04", "Hf -2.07 0.84 -3.24", "H 3.33 2.30 -1.41", "H -5.54 -2.02 -0.20", "O 3.48 -3.59 -1.32", "O -3.04 2.69 -3.08", "H 4.20 -3.49 -0.70"]}, "run_times": ["the ground state of a slab in VASP, in PBEsol and then r²SCAN and then HSE06, with its answer to a field (133 atoms): 2,920 s on 16 vCPUs (Intel Xeon).", "a core hole of a slab in VASP, in PBEsol and then r²SCAN and then HSE06, 8 runs (133 atoms): 2,034 to 2,847 s each on 16 vCPUs (AMD EPYC, Intel Xeon)."]}